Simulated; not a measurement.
{"formula": "CaGa2TeO6", "space_group": "C2/c", "property": "Seebeck coefficient against doping and temperature", "of": {"carriers": "holes"}, "method": {"name": "Boltzmann equation at a constant relaxation time, on r²SCAN's bands with spin–orbit coupling", "program": "The DFT code and BoltzTraP2 26.3.1", "known_error": "In our only tests with gaps over 1 eV in r²SCAN, on three oxides and TiCoSb, whose gaps reach 2.2 eV, it fell short of all 14 measured coefficients, typically by a third."}, "notes": ["BoltzTraP2 interpolated the bands from 199 k-points that symmetry leaves distinct, and misses further points near the edges by about 1 meV.", "Each mass is that of one parabolic band with as many holes and the same conductivity or Seebeck coefficient.", "The values without an axis are for grains of all orientations side by side. In so low a symmetry the axes are the conductivity's principal ones, which are found anew at each doping and temperature.", "While one sign of carrier conducts, the coefficient depends on how the relaxation time changes with energy, and not on its length. The second set of values has scattering in proportion to the density of states, which in doped crystals missed measurements by more, nearly always falling short, and sometimes had the wrong sign.", "Doping only moves the Fermi level in the static crystal's bands, which is crude at 10²¹ per cm³. Phonon drag and polarons are left out, and whether the crystal can be so doped or so heated isn't calculated.", "The remaining notes are on the crystal's structure and ground state.", "The gap in r²SCAN is typically 20 to 30% too narrow, by our tests."], "caution": "Some of these results are doubtful; see the notes after them.", "structure": {"cell": {"a": 10.372, "b": 9.229, "c": 5.845, "beta": 105.66}, "sites": [["Ca", "4e", 0, 0.0985, 0.25], ["Ga", "8f", 0.208, 0.4092, 0.2448], ["Te", "4e", 0, 0.7189, 0.25], ["O", "8f", 0.1032, 0.1244, 0.6601], ["O", "8f", 0.1189, 0.2503, 0.09], ["O", "8f", 0.1766, 0.4393, 0.5343]], "relaxed_in": "r²SCAN", "starting_structure": "a calculated one from the Alexandria database"}, "values": {"net_doping_per_cm3": [1e+18, 1e+19, 1e+20, 1e+21], "seebeck_coefficient_microvolt_per_K": {"300 K": [751, 553, 355, 164], "600 K": [807, 609, 410, 211], "900 K": [825, 627, 428, 227]}, "seebeck_coefficient_with_scattering_by_density_of_states_microvolt_per_K": {"300 K": [710, 512, 315, 131], "600 K": [796, 598, 400, 208], "900 K": [844, 646, 448, 254]}, "seebeck_coefficient_by_axis_microvolt_per_K": {"best conducting": {"300 K": [742, 544, 346, 156], "600 K": [802, 603, 405, 207], "900 K": [822, 624, 425, 224]}, "second": {"300 K": [777, 579, 381, 185], "600 K": [820, 622, 423, 222], "900 K": [832, 634, 435, 233]}, "third": {"300 K": [750, 552, 353, 158], "600 K": [803, 605, 406, 208], "900 K": [826, 628, 429, 229]}}, "conductivity_over_relaxation_time_1e18_per_ohm_m_s": {"300 K": [0.0071, 0.071, 0.7, 6.5], "600 K": [0.0053, 0.053, 0.53, 5.0], "900 K": [0.0042, 0.042, 0.42, 4.0]}, "conductivity_over_relaxation_time_by_axis_1e18_per_ohm_m_s": {"best conducting": {"300 K": [0.014, 0.14, 1.4, 12], "600 K": [0.0097, 0.097, 0.96, 8.9], "900 K": [0.0075, 0.075, 0.75, 7.1]}, "second": {"300 K": [0.005, 0.05, 0.5, 5.1], "600 K": [0.0044, 0.044, 0.44, 4.3], "900 K": [0.0037, 0.037, 0.36, 3.5]}, "third": {"300 K": [0.0025, 0.025, 0.25, 2.3], "600 K": [0.0018, 0.018, 0.18, 1.7], "900 K": [0.0014, 0.014, 0.14, 1.4]}}, "fermi_level_below_the_valence_band_top_eV": {"300 K": [-0.17, -0.11, -0.05, 0.02], "600 K": [-0.39, -0.27, -0.15, -0.02], "900 K": [-0.62, -0.45, -0.27, -0.08]}, "conductivity_mass_in_electron_masses": {"300 K": [4.0, 4.0, 4.0, 4.3], "600 K": [5.3, 5.3, 5.4, 5.7], "900 K": [6.7, 6.7, 6.7, 7.1]}, "seebeck_mass_in_electron_masses": {"300 K": [7.4, 7.4, 7.3, 7.0], "600 K": [5.7, 5.7, 5.6, 5.3], "900 K": [4.4, 4.4, 4.3, 4.0]}, "highest_power_factor_over_relaxation_time_1e10_W_per_m_K2_s": {"300 K": 18, "600 K": 22, "900 K": 21}, "doping_at_that_power_factor_per_cm3": {"300 K": 9e+20, "600 K": 1e+21, "900 K": 1e+21}, "seebeck_coefficient_at_that_power_factor_microvolt_per_K": {"300 K": 173, "600 K": 211, "900 K": 227}, "gap_of_these_bands_eV": 3.46}, "ground_state": {"method": "r²SCAN", "program": "dft", "energy_above_hull_meV_per_atom": 84, "magnetic_order": "none"}, "notes_on_the_results": {"notes": ["The bands have a gap of 3.46 eV, against a gap of 3.49 eV without spin–orbit coupling.", "Within 0.3 eV of their top, the valence bands have maxima at a point near k = (0.53, 0.17, 0.22) (2 valleys) and at the zone-boundary point k = (1, 0, 0) (one valley, 0.03 eV lower). Here k is in the reciprocal axes of the conventional cell. Valleys with a barrier of under 15 meV between them count as one.", "The highest power factor is sought among the dopings of 10¹⁷ to 10²¹ per cm³ that give the coefficient the carriers' own sign, and leave the Fermi level within 0.5 eV of the gap. At 600 and 900 K it is still rising at one of those limits."]}, "run_times": {"this_property": ["r²SCAN+SOC single point with band energies, 3 runs (20 atoms, 40 k-points): from 24 s (bands at 14 k-points) to 2.1 min (bands at 178 k-points) on 16 vCPUs (Intel Xeon), summing to 3.2 min.", "BoltzTraP2, band interpolation and Boltzmann transport (20 atoms, 12 bands, 199 irreducible k-points): 4 s on 4 vCPUs (AMD EPYC).", "BoltzTraP2, band interpolation and search for valleys (20 atoms, 12 bands, 199 irreducible k-points): 2 s on 4 vCPUs (AMD EPYC).", "Together these used 52 vCPU-minutes."]}}